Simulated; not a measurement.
{"formula": "Na2B4O7", "space_group": "P-1", "property": "spin–orbit splittings at the band edges", "method": {"name": "r²SCAN with spin–orbit coupling", "program": "dft", "known_error": "In our tests on 11 semiconductors with no atom heavier than tellurium, r²SCAN's split-off energies were typically 5% under the measured ones (in Carrier and Wei, arXiv:cond-mat/0403409), while its gaps are usually too narrow, and its spin splittings have had only one test against measurement (Sakano et al., arXiv:1205.3005)."}, "notes": ["The bands, and so the gap, were made self-consistent with spin–orbit coupling, with no atom moved.", "The crystal has an inversion, which with time reversal keeps every level twofold, so no band's spins are split.", "The remaining notes are on the crystal's structure and ground state.", "The gap in r²SCAN is typically 20 to 30% too narrow, by our tests."], "structure": {"cell": {"a": 6.704, "b": 9.591, "c": 13.264, "alpha": 104.31, "beta": 91.76, "gamma": 106.2}, "sites": [["Na", "2i", 0.0397, 0.3523, 0.3849], ["Na", "2i", 0.073, 0.3222, 0.876], ["Na", "2i", 0.1728, 0.8981, 0.5289], ["Na", "2i", 0.2117, 0.908, 0.0244], ["Na", "2i", 0.3663, 0.5959, 0.1985], ["Na", "2i", 0.4317, 0.6043, 0.7022], ["B", "2i", 0.0445, 0.6193, 0.3302], ["B", "2i", 0.0794, 0.6251, 0.8293], ["B", "2i", 0.1949, 0.2508, 0.0768], ["B", "2i", 0.2008, 0.8988, 0.3024], ["B", "2i", 0.2031, 0.0982, 0.2187], ["B", "2i", 0.2624, 0.2804, 0.5974], ["B", "2i", 0.2627, 0.8994, 0.7995], ["B", "2i", 0.2678, 0.1064, 0.7223], ["B", "2i", 0.3208, 0.1691, 0.4116], ["B", "2i", 0.3699, 0.1627, 0.9144], ["B", "2i", 0.3774, 0.6798, 0.4549], ["B", "2i", 0.4198, 0.6505, 0.9263], ["O", "2i", 0.0272, 0.3179, 0.0854], ["O", "2i", 0.0624, 0.4843, 0.2572], ["O", "2i", 0.1523, 0.7472, 0.2842], ["O", "2i", 0.158, 0.1254, 0.1278], ["O", "2i", 0.1634, 0.6396, 0.4343], ["O", "2i", 0.1664, 0.3866, 0.6541], ["O", "2i", 0.1734, 0.946, 0.2129], ["O", "2i", 0.1951, 0.2322, 0.4853], ["O", "2i", 0.195, 0.1862, 0.966], ["O", "2i", 0.2089, 0.7479, 0.7814], ["O", "2i", 0.2137, 0.9522, 0.7153], ["O", "2i", 0.2197, 0.139, 0.6332], ["O", "2i", 0.2328, 0.5613, 0.8707], ["O", "2i", 0.2746, 0.0024, 0.3954], ["O", "2i", 0.2762, 0.2044, 0.3113], ["O", "2i", 0.3602, 0.2084, 0.8139], ["O", "2i", 0.3664, 0.0008, 0.8898], ["O", "2i", 0.4037, 0.361, 0.1213], ["O", "2i", 0.4286, 0.7443, 0.0242], ["O", "2i", 0.454, 0.7617, 0.5557], ["O", "2i", 0.4952, 0.3575, 0.619]], "relaxed_in": "r²SCAN", "starting_structure": "a measured one from the Crystallography Open Database"}, "values": {"r²SCAN_gap_without_the_coupling_eV": 5.6, "r²SCAN_gap_with_the_coupling_eV": 5.6, "valence_top_at": "Γ", "conduction_bottom_at": "Γ", "valence_spin_splitting_meV": 0, "valence_spin_splitting_coefficient_α_eV_Å": 0, "conduction_spin_splitting_meV": 0, "conduction_spin_splitting_coefficient_α_eV_Å": 0}, "ground_state": {"method": "r²SCAN", "program": "dft", "energy_above_hull_meV_per_atom": 0, "magnetic_order": "none"}, "notes_on_the_results": {"notes": ["Without the coupling, neither edge is a threefold level that lies clear of the other bands, so no split-off energy is given.", "The remaining notes are on the crystal's structure and ground state.", "Another structure of this formula, a measured one (COD 1570775) in space group P-1 too but with its atoms arranged differently, lies 7 meV per atom above the crystal."]}, "run_times": {"this_property": ["r²SCAN+SOC single point with band energies (78 atoms, 18 k-points, with a search for the band edges over many further k-points): 73 s on 16 vCPUs (Intel Xeon)."]}}